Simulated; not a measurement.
{"formula": "Tl4O3", "space_group": "P2_1/m", "property": "band gap", "method": {"name": "HSE06, without phonons or spin–orbit coupling, but for the values that name the coupling", "program": "dft", "known_error": "In our tests on 150 semiconductors to which it gave 1 to 4 eV, HSE06 missed the measured gap by 0.3 eV on average, and was up to about 1 eV too narrow in ionic ones."}, "notes": ["HSE06's band edges were sought on its k-mesh, at points where the ground state's bands lie at or near their edges, and where its own levels pointed to a narrower gap. So a place that symmetry doesn't fix is usually taken from those bands, and is only rough.", "The change that spin–orbit coupling makes to the gap is from HSE06 made self-consistent with it.", "In our tests on 16 gaps under 4 eV, HSE06 with the coupling was 0.2 eV narrower than measured on average, and it can be 1 eV narrower in an ionic crystal.", "Coordinates of k are in the reciprocal axes of the conventional cell."], "structure": {"cell": {"a": 7.572, "b": 3.473, "c": 10.874, "beta": 109.25}, "sites": [["Tl", "2e", 0.075, 0.25, 0.3912], ["Tl", "2e", 0.2763, 0.25, 0.8671], ["Tl", "2e", 0.5663, 0.25, 0.3668], ["Tl", "2e", 0.8044, 0.25, 0.8552], ["O", "2e", 0.1354, 0.25, 0.6111], ["O", "2e", 0.7213, 0.25, 0.5984], ["O", "2e", 0.9767, 0.25, 0.174]], "relaxed_in": "r²SCAN+rVV10", "starting_structure": "a calculated one from the Materials Project"}, "values": {"band_gap_eV": 1.27, "gap_type": "indirect", "valence_top_at": "near k = (0.5, 0.17, −0.5)", "conduction_bottom_at": "near k = (0.15, 0, −0.31)", "least_direct_gap_eV": 1.54, "least_direct_gap_at": "near k = (0.15, 0, −0.31)", "band_gap_with_spin_orbit_eV": 1.2, "least_direct_gap_with_spin_orbit_eV": 1.48}, "ground_state": {"method": "r²SCAN+rVV10", "program": "dft", "energy_above_hull_meV_per_atom": 0, "band_gap_eV": 0.91, "band_gap_with_spin_orbit_eV": 0.85, "magnetic_order": "none"}, "run_times": {"this_property": ["HSE06 single point with band energies, 2 runs (14 atoms): 17 s (18 k-points, bands at 2 k-points) and 35 s (70 k-points, bands at 9 k-points) on 16 vCPUs (AMD EPYC).", "HSE06+SOC single point with band energies (14 atoms, 18 k-points, bands at 2 k-points): 2.0 min on 16 vCPUs (AMD EPYC).", "Together these used 47 vCPU-minutes."]}}